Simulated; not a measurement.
{"formula": "BaSe2O5", "space_group": "P2_1/c", "property": "surface energy and band edges", "of": {"face": "(0 1 0)", "termination": "O, with Ba at 0.26 Å beneath it as cut"}, "method": {"name": "r²SCAN on a slab, with HSE06 for the band edges that are marked so", "program": "dft", "known_error": "In our tests on ten faces, ionisation energies were on average 0.4 eV off in HSE06 and 0.8 in r²SCAN, and up to 1.1 and 1.7 too low (MgO), and seven faces' affinities 0.3 and 0.4 eV off on average, and up to 0.9 and 1.2; the surface energy is untested."}, "notes": ["The band edges are the crystal's own, and leave out the face's states in the gap.", "The cut breaks 13.4 Ba–O (2.86 to 2.98 Å) bonds per nm², for the two new faces together.", "The slab is bare and stoichiometric. A learned potential (PET-OMat) chose its cut and starting positions, from which r²SCAN relaxed it, with its middle held. A reconstruction may have been missed.", "The remaining notes are on the crystal's structure and ground state.", "The gap in r²SCAN is typically 20 to 30% too narrow, by our tests."], "values": {"surface_energy_J_per_m2": 0.46, "ionisation_energy_eV": 6.31, "electron_affinity_eV": 2.37, "ionisation_energy_hse06_eV": 6.96, "electron_affinity_hse06_eV": 2.05, "gap_at_face_eV": 3.75, "filled_surface_states_above_valence_top_eV": 0.19, "tensile_surface_stress_averaged_over_directions_N_per_m": 0.1, "outer_atoms_move_out_from_slab_middle_A": {"O": 0.28}}, "structure": {"cell": {"a": 4.577, "b": 11.756, "c": 9.786, "beta": 92.48}, "sites": [["Ba", "4e", 0.2434, 0.1692, 0.4619], ["Se", "4e", 0.1852, 0.6053, 0.7436], ["Se", "4e", 0.2688, 0.5808, 0.355], ["O", "4e", 0.1169, 0.0358, 0.1578], ["O", "4e", 0.1554, 0.1566, 0.7584], ["O", "4e", 0.2335, 0.6913, 0.4598], ["O", "4e", 0.2404, 0.5585, 0.9043], ["O", "4e", 0.2887, 0.6388, 0.2001]], "relaxed_in": "r²SCAN", "starting_structure": "a calculated one from the Materials Project", "slab": {"atoms": 64, "thickness_A": 23.5, "surface_cell": {"a": 4.58, "b": 9.79, "gamma": 92.5}}}, "ground_state": {"method": "r²SCAN", "program": "dft", "energy_above_hull_meV_per_atom": 0, "magnetic_order": "none"}, "run_times": {"this_property": ["The learned potential PET-OMat, first guess at the structure, which DFT may not use (32 atoms): 17 s on 4 vCPUs (AMD EPYC).", "The learned potential PET-OMat, screening and relaxations of candidate slabs, 4 runs: from 76 s (at most 128 atoms, 1 face) to 12 min (at most 200 atoms, 1 face) on 16 vCPUs, summing to 25 min.", "r²SCAN relaxation in a fixed cell, 5 runs (8 k-points, cell with vacuum): from 28 s (32 atoms, 9 steps) to 2.0 min (96 atoms, 10 steps) on 16 vCPUs (AMD EPYC), summing to 5.9 min.", "r²SCAN single point, 8 runs: from 10 s (32 atoms, 45 k-points) to 48 s (96 atoms, 10 k-points, cell with vacuum) on 16 vCPUs (AMD EPYC), summing to 3.3 min.", "r²SCAN single point, 2 runs (32 atoms): 34 s (6 k-points, cell with vacuum) and 39 s (30 k-points) on 4 vCPUs (AMD EPYC).", "r²SCAN single point with band energies, 2 runs (bands at 22 k-points, cell with vacuum): 95 s (64 atoms, 15 k-points) and 2.6 min (96 atoms, 10 k-points) on 16 vCPUs (AMD EPYC).", "r²SCAN single point with band energies, 2 runs (32 atoms, bands at 1 k-point): 16 s (12 k-points) and 19 s (20 k-points) on 4 vCPUs (AMD EPYC).", "HSE06 single point with band energies (32 atoms, 12 k-points, bands at 4 k-points): 30 s on 16 vCPUs (AMD EPYC).", "HSE06 single point, 2 runs (cell with vacuum): 48 s (32 atoms, 6 k-points) and 73 s (64 atoms, 3 k-points) on 16 vCPUs (AMD EPYC).", "Together these used 11 vCPU-hours.", "These runs were for 3 cuts of its faces together."]}}